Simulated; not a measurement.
{"formula": "Er2Mn2O7", "space_group": "Fd-3m", "property": "surface energy and band edges", "of": {"face": "(1 1 0)", "terminations": ["2 O, with ErMn at 0.32 Å beneath it as cut", "ErMnO3, with 2 O at 1.43 Å beneath it as cut"]}, "method": {"name": "r²SCAN+U (U = 1.7 eV on Mn) on a slab", "program": "our DFT code"}, "notes": ["The cut breaks 11.7 Er–O (2.13 to 2.42 Å) and 8.8 Mn–O (1.91 Å) bonds per nm², for the two new faces together.", "The slab's two sides differ, so its energy and stress are their means, and any pair of numbers is in the order of the terminations.", "With a U, the d or f electrons at a face may have several states, and no other was sought.", "The slab is bare and stoichiometric. A learned potential (PET-OMat) chose its cut.", "The remaining notes are on the crystal's structure and ground state.", "Er is calculated as trivalent, with its 4f electrons held in the core, so their moment and levels are left out. Its PAW file is pslibrary's, regenerated with an added f projector that was set by agreement with VASP.", "In our tests on oxides, the gap in r²SCAN with a U missed measured ones by 0.5 eV on average, and was about as often too wide as too narrow.", "r²SCAN+U can choose the wrong magnetic order, or give one to a crystal that really has none."], "caution": "Some of these results are doubtful; see the notes after them.", "structure": {"origin_choice": 2, "cell": {"a": 9.847}, "sites": [["Er", "16c", 0, 0, 0], ["Mn", "16d", 0.5, 0.5, 0.5], ["O", "8a", 0.125, 0.125, 0.125], ["O", "48f", 0.4202, 0.125, 0.125]], "relaxed_in": "r²SCAN+U (U = 1.7 eV on Mn)", "starting_structure": "a measured one from the Crystallography Open Database", "slab": {"atoms": 110, "thickness_A": 17.4, "surface_cell": {"a": 6.96, "b": 9.85, "gamma": 90.0}}}, "values": {"mean_surface_energy_J_per_m2": null, "ionisation_energy_eV": null, "electron_affinity_eV": null}, "ground_state": {"method": "r²SCAN+U", "program": "our DFT code", "energy_above_hull_meV_per_atom": 0, "magnetic_order_without_4f_moments": "ferromagnetic"}, "notes_on_the_results": {"notes": ["As cut, the slab has an electric field inside, from a polar cut or from charge that passes between its sides, and it wasn't relaxed. Another termination of this face needn't have one. Such a field tilts a slab's levels, and makes its energy depend on its thickness. So its figures are unreliable, and none is given as a value."], "on_the_method": {"known_error": "None applies, since it gives no value."}}, "run_times": {"this_property": ["The learned potential PET-OMat, first guess at the structure, which DFT may not use (22 atoms): 9 s on 4 vCPUs (AMD EPYC).", "The learned potential PET-OMat, screening and relaxations of candidate slabs, 8 runs: from 7 s (at most 96 atoms) to 5.9 min (at most 200 atoms, 4 faces) on 16 vCPUs, summing to 15 min.", "Our DFT code, r²SCAN+U single point, 23 runs (spin-polarised): from 42 s (22 atoms, 170 k-points) to 16 min (198 atoms, 10 k-points, cell with vacuum) on 16 vCPUs, summing to 2.5 h.", "Our DFT code, r²SCAN+U single point, 4 runs (22 atoms, spin-polarised): from 29 s (45 k-points) to 80 s (72 k-points) on 4 vCPUs (Intel Xeon), summing to 3.6 min.", "Our DFT code, r²SCAN+U single point, 7 runs (spin-polarised, cell with vacuum): from 18 min (132 atoms, 40 k-points) to 65 min (198 atoms, 32 k-points) on 32 vCPUs (Intel Xeon), summing to 3.5 h.", "Our DFT code, r²SCAN+U relaxation in a fixed cell, 6 runs (spin-polarised, cell with vacuum): from 3.2 min (88 atoms, 6 k-points, 7 steps) to 16 min (88 atoms, 18 k-points, 5 steps) on 16 vCPUs, summing to 53 min.", "Our DFT code, r²SCAN+U relaxation in a fixed cell, 2 runs (spin-polarised, cell with vacuum): 13 min (198 atoms, 8 k-points, 8 steps) and 21 min (176 atoms, 18 k-points, 7 steps) on 32 vCPUs (Intel Xeon).", "Our DFT code, r²SCAN+U single point with band energies (176 atoms, 32 k-points, bands at 15 k-points, spin-polarised, cell with vacuum): 37 min on 32 vCPUs (Intel Xeon).", "Our DFT code, r²SCAN+U single point with band energies (22 atoms, 3×3×3 k-mesh, bands at 1 k-point, spin-polarised): 12 s on 4 vCPUs (Intel Xeon).", "Our DFT code, r²SCAN+U single point with band energies (198 atoms, 10 k-points, bands at 14 k-points, spin-polarised, cell with vacuum): 23 min on 16 vCPUs (Intel Xeon).", "Our DFT code, HSE06 single point with band energies (22 atoms, 3×3×3 k-mesh, bands at 1 k-point, spin-polarised): 1.8 min on 16 vCPUs (Intel Xeon).", "Our DFT code, HSE06 single point, out of memory (110 atoms, 9 k-points, spin-polarised, cell with vacuum): 2.4 min on 16 vCPUs (Intel Xeon).", "Our DFT code, HSE06 single point, unfinished (88 atoms, 6 k-points, spin-polarised, cell with vacuum): 5.0 h on 32 vCPUs (Intel Xeon).", "Our DFT code, HSE06 single point (132 atoms, 3 k-points, spin-polarised, cell with vacuum): 2.8 h on 32 vCPUs (Intel Xeon).", "Together these used 464 vCPU-hours.", "These runs were for 8 cuts of its faces together."]}}